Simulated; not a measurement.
{"formula": "Na3NiH5", "space_group": "Cmcm", "property": "dielectric response", "method": {"name": "r²SCAN perturbation theory, at 0 K", "program": "dft", "known_error": "In our tests against measurements, in r²SCAN, electronic permittivities under 5, in transition metals' compounds, were typically 10% off (4 crystals), and static ones under 20 were 4% off (85, mostly measured at room temperature)."}, "notes": ["In our tests on crystals that have gaps under 1.5 eV and no Pb or Bi, the electronic permittivity was up to 40% off.", "The indices and the reflectance, at normal incidence, hold well below the gap and above the vibrations, and the polarisability is by Clausius and Mossotti's relation. A single permittivity is a mean over directions, and the single index and the reflectance follow from the mean electronic permittivity. The principal indices are listed lowest first, and the birefringence is their spread.", "Tensors have x along a and y in the plane of a and b, and a Born tensor is that of the atom at its site's listed position, with a row for each direction of the field. An element's sites are numbered in the structure's order.", "The listed frequencies are harmonic, at Γ and transverse, with each degenerate set given once. Stability away from Γ wasn't calculated."], "caution": "Some of these results are doubtful; see the notes after them.", "values": {"static_permittivity": 11.5, "electronic_permittivity": 4.97, "ionic_permittivity": 6.52, "refractive_index": 2.23, "principal_refractive_indices": [2.115, 2.117, 2.439], "birefringence": 0.323, "reflectance_below_the_gap": 0.145, "electronic_polarisability_Å3_per_formula_unit": 13.1, "static_permittivity_tensor": [[13.0, 0, 0], [0, 11.9, 0], [0, 0, 9.61]], "electronic_permittivity_tensor": [[4.48, 0, 0], [0, 5.95, 0], [0, 0, 4.48]], "born_charges_e": [{"site": "Na1", "mean": 1.15, "tensor": [[1.22, 0, 0], [0, 1.03, 0], [0, 0, 1.19]]}, {"site": "Na2", "mean": 0.99, "tensor": [[1.01, 0, 0], [0, 0.96, 0.12], [0, 0.04, 1.0]]}, {"site": "Ni", "mean": -0.83, "tensor": [[-0.51, 0, 0], [0, -1.35, 0], [0, 0, -0.61]]}, {"site": "H1", "mean": -0.77, "tensor": [[-0.5, 0, 0], [0, -1.22, 0], [0, 0, -0.58]]}, {"site": "H2", "mean": -0.41, "tensor": [[0.02, 0, 0], [0, -0.18, -0.03], [0, -0.08, -1.08]]}, {"site": "H3", "mean": -0.36, "tensor": [[-1.14, 0, 0], [0.12, -0.01, 0], [0, 0, 0.08]]}], "infrared_active_frequencies_cm-1": [117, 134, 145, 164, 173, 173, 195, 196, 306, 322, 329, 649, 721, 723, 761, 800, 1354, 1674, 1706, 1849, 1900], "permittivity_that_each_adds": [0.27, 2.55, 0.66, 0.98, 0.95, 0.0, 0.18, 0.13, 0.06, 0.01, 0.03, 0.01, 0.17, 0.0, 0.01, 0.1, 0.13, 0.14, 0.12, 0.0, 0.0], "other_optical_frequencies_cm-1": [103, 107, 110, 121, 137, 143, 147, 160, 169, 182, 191, 196, 205, 211, 278, 330, 347, 384, 660, 701, 737, 778, 799, 888, 893, 1360, 1681, 1731, 1860, 1884], "highest_polar_longitudinal_frequency_cm-1": 1901}, "structure": {"cell": {"a": 7.536, "b": 6.89, "c": 7.402}, "sites": [["Na", "4c", 0, 0.1723, 0.25], ["Na", "8e", 0.2919, 0, 0], ["Ni", "4c", 0, 0.7472, 0.25], ["H", "4c", 0, 0.5069, 0.25], ["H", "8f", 0, 0.2048, 0.5494], ["H", "8g", 0.2002, 0.7722, 0.25]], "relaxed_in": "r²SCAN", "starting_structure": "a calculated one from the Open Quantum Materials Database"}, "ground_state": {"method": "r²SCAN", "program": "dft", "energy_above_hull_meV_per_atom": 9, "magnetic_order": "none"}, "notes_on_the_results": {"notes": ["The k-mesh may be coarse for the vibrations. It wasn't refined further, since a small error in their forces would change the static permittivity by under 4%.", "The least direct gap is only 1.04 eV in r²SCAN, whose gaps are usually too narrow, so the electronic permittivity and the figures that grow with it may be too large. In our tests r²SCAN's ε∞ was 7% above measurement in GaAs, but 29% in Cu₂O, whose band edge has d states.", "Of the 6.52 that the ions add to the mean permittivity, 2.55 comes from the vibration at 134 cm⁻¹ (kinetic energy 48% Na and 48% Ni), 0.98 from that at 164 cm⁻¹ (71% Na and 21% Ni) and 0.95 from that at 173 cm⁻¹ (60% Na and 37% Ni). The lowest vibration that adds 0.1 or more is at 117 cm⁻¹ (94% Na), and adds 0.27. The polar vibrations' mean frequency, weighted by what each adds and taken over inverse squares, is 155 cm⁻¹.", "The lowest optical vibration's kinetic energy is 83% Na and 15% Ni, and the highest one's 100% H.", "The structure's symmetry forbids piezoelectricity.", "The remaining notes are on the crystal's structure and ground state.", "At its size, the gap in r²SCAN is typically 20 to 40% too narrow, by our tests, and can be under half the real one."]}, "run_times": {"this_property": ["r²SCAN DFPT Γ-point phonons, permittivity and Born charges with their ground state (18 atoms, 108 k-points, further k-points of its own for the field's response): 34 s on 16 vCPUs (AMD EPYC)."]}}